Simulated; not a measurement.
{"material": "amorphous Sr₀.₇Ti₀.₃O₁.₃ on Si", "family": "amorphous insulators on silicon, germanium and other cubic channels", "design": {"channel": "Si", "host": "Sr", "guest": "Ti", "share": 0.3, "nitrogen": 0}, "what": "band alignment of amorphous Sr₀.₇Ti₀.₃O₁.₃ and Si(001), as the mean of 10 stacks", "method": "A stack is periodic, with two abrupt interfaces on Si(001), and has no native oxide, interlayer, hydrogen or fixed charge. The insulator has just enough extra anions to take the electrons of the faces' cut bonds. The insulator was melted and quenched between the faces by the learned potential PET-MAD, with every mass set to 25 u, under restraints that keep the channel whole, its back bonds free of anions, the anions apart and the film unpolarised. Then r²SCAN relaxed it for up to about eight steps at one k-point, with the channel's inner planes held, and lined up the two sides by the potentials at their atoms. The insulator's edges are medians over 6 cells of the glass alone, which PET-MAD quenched and r²SCAN relaxed. They are from PBE0 with 1/ε∞ of exact exchange, in one snapshot of PET-MAD's zero-point and 300 K vibrations. The channel's edges are HSE06's at r²SCAN's lattice, with the valence edge raised as spin–orbit coupling raises r²SCAN's. The code is our DFT code, but for the channel's lattice and spin–orbit shift and the glass's ε∞, which are VASP's. The optical permittivity is from r²SCAN in VASP.", "check_against_measurements": {"summary": "This method failed its check, against internal photoemission from one group on 12 channels and photoemission from seven groups on silicon. Between channels, a change in the insulator's conduction edge over the channel's valence edge was 0.68 eV off (root mean square), where 0.5 was allowed and predicting no change gives 0.70. A change of insulator was 0.69 eV off for electrons, against 0.64, and 0.87 for holes, against 0.92. Without silica, both were about twice as far off as predicting no change. Against internal photoemission, the conduction edges of insulators other than silica lay 0.5 eV too low on silicon, on average, and 0.5 eV too high on germanium. Barriers for holes were 0.7 eV too high on average, and Al₂O₃'s and HfO₂'s on silicon 0.9 to 2.3 eV too high. Nine of the alloy channels weren't compared, SiGe among them. The channel's gap, which the barrier for electrons subtracts, is unchecked, as are the density, the permittivity and the bonds.", "properties": {}}, "caveats": ["The potential feels no long-range field, and it sets where the ions near the interface end up, and so the interface's dipole. Melting eight pairs again in r²SCAN moved their mean barriers by up to 0.7 eV, and the standard errors leave that out.", "A stack has a gap if r²SCAN gives it over 0.3 eV at its one k-point. The others are averaged in, and the mean is unsound if they are the majority.", "By our own rule, a cell is partly crystallised if its cations' strongest Bragg peak is over half a perfect crystal's. Glassy ones have 0.15 to 0.4 of it, and some lie between.", "The hybrid's gaps of these glasses can miss those of real films by about 2 eV either way. Silica's is 9.9 eV against a measured 8.9 (Afanas'ev and Stesmans, 2000)."], "percent_of_stacks_with_a_gap": 90.0, "channel_gap_ev": 1.117, "values": {"electron_barrier_ev": 1.476, "hole_barrier_ev": 2.86, "insulator_gap_ev": 5.453, "density_g_cm3": 3.965, "optical_permittivity": 3.248}, "standard_errors_of_sampling": {"electron_barrier_ev": 0.151, "hole_barrier_ev": 0.163, "insulator_gap_ev": 0.095, "density_g_cm3": 0.026, "optical_permittivity": 0.03}, "standard_deviation_between_stacks_ev": 0.454, "with_the_glass_edges_from": {"r2scan": {"electron_barrier_ev": 0.82, "hole_barrier_ev": 1.524}, "hse06": {"electron_barrier_ev": 1.094, "hole_barrier_ev": 2.227}, "dielectric_dependent_pbe0_at_rest": {"electron_barrier_ev": 1.605, "hole_barrier_ev": 2.932}}, "partly_crystallised_but_counted_with_the_rest": {"stacks": "0 of 10", "cells_of_the_glass": "0 of 6"}, "definitions": "The barrier for holes is the channel's valence edge less the insulator's, and that for electrons is the insulator's conduction edge less the channel's. By our own rule, the glass's valence edge passes over one filled level for every 20 anions, which in oxides usually puts it 0.2 to 0.7 eV under the highest, and with nitrogen can put it further. Its conduction edge passes over up to as many empty levels that are spread over fewer than ten atoms.", "run_times": ["r²SCAN and HSE06 on the channel's crystal in our DFT code (8 atoms): 26 s on 16 vCPUs (Intel Xeon).", "melt, quench and vibrations of the glass with PET-MAD, 6 runs (101 atoms): 1,499 to 1,997 s each on 4 vCPUs (AMD EPYC).", "r²SCAN relaxation of the glass in our DFT code, 6 runs (101 atoms): 167 to 757 s each on 16 vCPUs (AMD EPYC, Intel Xeon).", "levels of the glass in our DFT code, once with HSE06 and twice with dielectric-dependent PBE0, 6 runs (101 atoms): 287 to 1,269 s each on 16 vCPUs (AMD EPYC, Intel Xeon).", "melt and quench of the insulator on the channel with PET-MAD, 10 runs (219 atoms): 467 to 1,057 s each on 16 vCPUs (AMD EPYC, Intel Xeon).", "r²SCAN relaxation of the stack in our DFT code, 10 runs (219 atoms): 184 to 561 s each on 16 vCPUs (AMD EPYC, Intel Xeon)."]}